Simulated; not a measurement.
{"formula": "TiFeSb", "space_group": "F-43m", "property": "Raman spectrum", "method": {"name": "harmonic modes at Γ, from force constants by displacements in r²SCAN", "program": "The DFT code, with our own scripts for the modes and their symmetries", "known_error": "In our tests on 8 metals, half of 23 measured Raman lines were met within 2.1%, but three were 13 to 15% off."}, "notes": ["The lines' areas aren't calculated.", "Scattering by magnons is left out.", "The k-points can move a metal's low modes far: in our tests a denser mesh raised one by half in one metal, and made a large imaginary one real in another.", "The values leave out spin–orbit coupling.", "The remaining notes are on the crystal's structure and ground state.", "r²SCAN puts the magnetic metals Cr, Fe and Co too low in energy beside many of their compounds, so one that has been made can seem unstable, most of all where that element is among its competing phases.", "r²SCAN can give a metal moments that are too large, or that the real one lacks, and can choose the wrong order."], "caution": "Some of these results are doubtful; see the notes after them.", "structure": {"cell": {"a": 5.997}, "sites": [["Ti", "4a", 0, 0, 0], ["Fe", "4c", 0.25, 0.25, 0.25], ["Sb", "4b", 0.5, 0.5, 0.5]], "relaxed_in": "r²SCAN", "starting_structure": "a calculated one from the Materials Project"}, "values": {"lines_allowed_by_symmetry": 2, "strongest_line_cm-1": null, "strongest_line_percent_of_area": null, "strongest_line_efficiency_1e-9_per_cm_per_sr": null, "total_efficiency_1e-9_per_cm_per_sr": null, "lines": [{"frequency_cm-1": 210, "symmetry": "T2", "kinetic_energy_and_motion": "Sb 44%, Ti 41%"}, {"frequency_cm-1": 262, "symmetry": "T2", "kinetic_energy_and_motion": "Fe 60%, Ti 38%"}], "optical_modes_by_where_symmetry_allows_them": {"Raman and infrared": "2T2"}}, "ground_state": {"method": "r²SCAN", "program": "dft", "energy_above_hull_meV_per_atom": 22, "magnetic_order": "ferrimagnetic"}, "notes_on_the_results": {"notes": ["In r²SCAN the crystal has no gap, so any laser would be in resonance.", "A separate calculation of its harmonic spectrum, by frozen waves, found no imaginary mode at its own wavevectors."]}, "run_times": {"this_property": ["r²SCAN finite-difference Γ-point phonons with their ground state (3 atoms, 16×16×16 k-mesh, spin-polarised): 96 s on 16 vCPUs (AMD EPYC)."]}}